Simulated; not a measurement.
{"formula": "FrAuTl2", "space_group": "Cmcm", "property": "band gap", "method": {"name": "HSE06, without phonons or spin–orbit coupling", "program": "dft", "known_error": "In our tests HSE06 closed several narrow gaps, of up to 0.3 eV, and an optical one of 0.75 eV. A zero can also be false where the real crystal has a lower symmetry."}, "notes": ["The remaining notes are on the crystal's structure and ground state.", "Nearly all the compounds of Fr from which the hull is built are copies of like elements' compounds, so a missing competing phase is likelier than usual."], "structure": {"cell": {"a": 4.597, "b": 14.249, "c": 8.687}, "sites": [["Fr", "4c", 0, 0.0375, 0.25], ["Au", "4c", 0, 0.7638, 0.25], ["Tl", "8f", 0, 0.3284, 0.0571]], "relaxed_in": "r²SCAN", "starting_structure": "a guess, made by putting other elements into another crystal's structure, with its cell estimated from like compounds, by learned potentials and a fit to DFT's volumes"}, "values": {"band_gap_eV": 0.0, "band_gap_with_spin_orbit_eV": null}, "ground_state": {"method": "r²SCAN", "program": "dft", "energy_above_hull_meV_per_atom": 2, "band_gap_eV": 0.0, "band_gap_with_spin_orbit_eV": 0.0, "magnetic_order": "none"}, "notes_on_the_results": {"notes": ["HSE06 with spin–orbit coupling wasn't run, since so plain a metal would have no gap with it either."]}, "run_times": {"this_property": ["HSE06 single point with band energies (8 atoms, 48 k-points, bands at 11 k-points): 19 s on 32 vCPUs (AMD EPYC)."]}}